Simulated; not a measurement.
{"formula": "Ca2Pd6Ge", "space_group": "R-3m", "property": "relaxed structure and formation energy", "method": {"name": "r²SCAN", "program": "dft", "known_error": "On alloys and other crystals with few anions or none in our tests, it missed measured formation enthalpies by 0.05 eV per atom and volumes by 1.5% on average. Its competing phases and elements may have used any of our builds. Put on one zero, their energies agreed within 0.13 meV per atom in nine of ten, but about one magnetic run in fifty ended in another state."}, "notes": ["A learned potential took the relaxation's first steps, and DFT finished it. No distortion of lower symmetry was looked for, except any that an order of spins or orbitals brings, so the crystal may be unstable against one.", "The hull is built from a list of measured and predicted phases of these elements, in the same method. Most of those were relaxed by a learned potential and then loosely by DFT, which in a few left the potential's cell as it was.", "In our tests the cohesive energies of 22 transition metals missed by 0.4 eV per atom on average, and a compound carries its elements' errors in proportion.", "The states at the Fermi level are averaged over about 0.1 eV.", "The formation energy is relative to fcc Ca, fcc Pd (ferromagnetic in r²SCAN, unlike the real metal; the moments lower that metal by about 10 meV per Pd atom) and diamond Ge."], "caution": "Some of these results are doubtful; see the notes after them.", "structure": {"cell": {"a": 5.738, "c": 17.002}, "sites": [["Ca", "6c", 0, 0, 0.2719], ["Pd", "18h", 0.1632, 0.8368, 0.5644], ["Ge", "3a", 0, 0, 0]], "relaxed_in": "r²SCAN", "before_relaxation": {"source": "a guess, made by putting other elements into another crystal's structure, and relaxing or resizing it with learned potentials", "space_group": "R-3m", "cell": {"a": 5.826, "c": 16.635}, "sites": [["Ca", "6c", 0, 0, 0.2688], ["Pd", "18h", 0.1619, 0.8381, 0.5666], ["Ge", "3a", 0, 0, 0]]}}, "values": {"formation_energy_eV_per_atom": -0.7, "energy_above_hull_meV_per_atom": 0, "cohesive_energy_eV_per_atom": 4.33, "band_gap_eV": 0.0, "states_at_fermi_level_per_eV_per_atom": 0.22, "unenhanced_sommerfeld_coefficient_mJ_per_K2_per_mol_of_atoms": 0.52, "density_g_per_cm3": 8.13, "volume_Å3_per_atom": 17.95, "magnetic_order": "none", "dimensions_of_bonding": 3, "is_polar": false, "nearest_neighbours_Å": {"Pd–Ge": 2.43, "Ca–Pd": 2.95}, "neighbours": {"Ca": "12 Pd (6 at 2.95, 3 at 3.22 and 3 at 3.34 Å)", "Pd": "1 Ge at 2.43 Å, 6 Pd (2 at 2.72, 2 at 2.81 and 2 at 2.93 Å) and 4 Ca (2 at 2.95, 1 at 3.22 and 1 at 3.34 Å)", "Ge": "6 Pd at 2.43 Å"}, "shortest_distances_of_other_pairs_Å": {"Ca–Ge": 3.47, "Ca–Ca": 3.92}, "lowest_mixture_of_other_formulas": [{"formula": "CaPd2", "space_group": "Fd-3m", "share_of_atoms": 0.472, "formation_energy_eV_per_atom": -0.716, "structure_is_from": "the Materials Project"}, {"formula": "Ca3Pd20Ge6", "space_group": "Fm-3m", "share_of_atoms": 0.269, "formation_energy_eV_per_atom": -0.596, "structure_is_from": "Alexandria"}, {"formula": "Ca2Pd9Ge3", "space_group": "C2/c", "share_of_atoms": 0.259, "formation_energy_eV_per_atom": -0.659, "structure_is_from": "Alexandria"}], "energy_above_that_mixture_meV_per_atom": -31}, "notes_on_the_results": {"notes": ["Learned potentials relaxed some other structures of this formula and put them higher, and DFT didn't calculate them, so one may still be lower. The nearest is in space group C2/m, and is estimated to lie about 30 meV per atom higher.", "The relaxed crystal is itself among the listed phases, one built by analogy with a form of Ca₂Pd₆Si.", "No lower state came from starting with parallel spins.", "Its electrons could fill whole bands, but these overlap the next by at least 1.56 eV."]}, "run_times": {"relaxation_and_ground_state": ["The learned potential PET-MAD, first guess at the structure, which DFT may not use (9 atoms): 10 s on 4 vCPUs (AMD EPYC).", "r²SCAN single point, 5 runs (9 atoms): from 8 s (200 k-points, light settings) to 18 s (675 k-points) on 4 vCPUs (AMD EPYC), summing to 64 s.", "r²SCAN relaxation (9 atoms, 245 k-points, 5 steps): 8 s on 16 vCPUs (AMD EPYC).", "r²SCAN single point with band energies (9 atoms, 320 k-points, bands at 165 k-points): 13 s on 16 vCPUs (AMD EPYC).", "Together these used 11 vCPU-minutes."]}}